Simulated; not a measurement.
{"formula": "Cu3Sn", "space_group": "Pmmn", "property": "Seebeck coefficient against doping and temperature", "of": {"carriers": "electrons"}, "method": {"name": "Boltzmann equation at a constant relaxation time, on HSE06's bands with spin–orbit coupling, as our own script fitted them to its levels and r²SCAN's", "program": "The DFT code and BoltzTraP2 26.3.1", "known_error": "In our tests on five undoped semimetals at 300 K, it had the wrong sign in two, and missed the measured coefficients by 8 to 79 μV/K, while it gave another, Fe₂VAl, a false gap of about 1 eV. In later tests with the DFT code on ScAs and WSi₂, whose bands overlap by over 1 eV, it had the right signs, and missed their small coefficients by up to 7 μV/K. Our only test on a doped crystal whose bands overlap by over 0.1 eV in r²SCAN was Cu₃SbSe₄, which is really a semiconductor, and there it missed measured coefficients by up to 370 μV/K."}, "notes": ["Each mass is that of one parabolic band with as many electrons and the same conductivity or Seebeck coefficient. Those are of the electrons alone, and count the undoped crystal's own among them.", "The values without an axis are for grains of all orientations side by side.", "While one sign of carrier conducts, the coefficient depends on how the relaxation time changes with energy, and not on its length. The second set of values has scattering in proportion to the density of states, which in doped crystals missed measurements by more, nearly always falling short, and sometimes had the wrong sign. Among undoped semimetals it had the measured sign in CoSi, NbP, NbAs, TaAs and ScAs, but on r²SCAN's bands not in Fe₂VAl.", "Doping only moves the Fermi level in the static crystal's bands, which is crude at 10²¹ per cm³. Phonon drag and polarons are left out, and whether the crystal can be so doped or so heated isn't calculated.", "The remaining notes are on the crystal's structure and ground state.", "r²SCAN puts grey tin, the reference for Sn, about 0.1 eV per atom too far below white tin, the metal (against the real difference in Mehl et al., arXiv:2010.07168). So a metal's formation energy can be about 0.1 eV too high for each Sn atom, as our fit to measured intermetallics also finds, with a wide scatter. That changes its energy above the hull only where elemental Sn is a competing phase."], "caution": "Some of these results are doubtful; see the notes after them.", "values": {"seebeck_coefficient_microvolt_per_K": null}, "structure": {"origin_choice": 2, "cell": {"a": 4.288, "b": 5.46, "c": 4.792}, "sites": [["Cu", "2a", 0.25, 0.25, 0.201], ["Cu", "4e", 0.25, 0.503, 0.6553], ["Sn", "2b", 0.25, 0.75, 0.1578]], "relaxed_in": "r²SCAN", "starting_structure": "a calculated one from the Materials Project"}, "ground_state": {"method": "r²SCAN", "program": "dft", "energy_above_hull_meV_per_atom": 32, "magnetic_order": "none"}, "notes_on_the_results": {"notes": ["The fit to HSE06's levels misses by more than our check allows. The interpolation misses further points by about 33 meV and puts a band edge 188 meV beyond every calculated level, which is more than our check allows. So the figures are only a guide, and aren't counted as this crystal's values.", "The bands are r²SCAN's, corrected by a fit to HSE06's own levels at 66 k-points. Near the edges the fit misses a point that is left out of it by about 100 meV, on average.", "The bands have an overlap of 5.03 eV, against an overlap of 3.78 eV in r²SCAN with spin–orbit coupling. A narrow gap or an overlap can change much with the method, and these results with it. HSE06 was made self-consistent on a thin k-mesh, which can widen a narrow gap by about 0.05 eV.", "Within 0.3 eV of their bottom, the conduction bands have minima at the zone-boundary point k = (0.5, 0.5, 0.5) (one valley). Here k is in the reciprocal axes of the conventional cell. Near the valence band's top the fit misses one of HSE06's own levels by 56 meV. Valleys with a barrier of under 15 meV between them count as one.", "BoltzTraP2 interpolated the bands from 846 k-points that symmetry leaves distinct, and misses further points in and around the overlap by about 33 meV.", "If the real crystal has a gap, even HSE06 may leave it too narrow or closed, since the structure was relaxed without one, which can move the bonds that set it.", "The undoped crystal's own electrons and holes change the coefficient by 10 μV/K or more up to 10²¹ per cm³ at 300 K, up to 10²¹ at 600 K and up to 10²¹ at 900 K, and the second set's often at heavier doping and lower temperature too. Those values, of which some even have their sign reversed, hang on the overlap, and on giving electrons and holes the same relaxation time.", "The undoped values hang on the overlap, and the coefficient above all on the assumption that electrons and holes have the same relaxation time. At 300, 600 and 900 K the two sets disagree even in its sign, so the bands alone don't settle it.", "No doping that was calculated gives the coefficient the carriers' own sign, so they have no power factor.", "The remaining notes are on the crystal's structure and ground state.", "Another structure of this formula, one from the Materials Project in space group P6_3/mmc, lies 5 meV per atom below the crystal."]}, "run_times": {"this_property": ["r²SCAN+SOC single point with band energies, 15 runs (8 atoms, 448 k-points): from 16 s (bands at 12 k-points) to 34 s (bands at 85 k-points) on 16 vCPUs, summing to 6.4 min.", "Gaussian-process model of a hybrid's correction to the bands, 5 runs: 1 to 2 s each on 4 vCPUs (AMD EPYC), summing to 9 s.", "HSE06+SOC single point with band energies, 4 runs (8 atoms, 36 k-points, light settings): from 5.5 min (bands at 12 k-points) to 9.1 min (bands at 18 k-points) on 16 vCPUs (AMD EPYC), summing to 26 min.", "BoltzTraP2, band interpolation and Boltzmann transport (8 atoms, 31 bands, 846 irreducible k-points): 55 s on 4 vCPUs (AMD EPYC).", "BoltzTraP2, band interpolation and search for valleys (8 atoms, 31 bands, 846 irreducible k-points): 30 s on 4 vCPUs (AMD EPYC).", "Together these used 8.9 vCPU-hours."]}}